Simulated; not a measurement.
{"formula": "Ca3Al2Ge3O12", "space_group": "Ia-3d", "property": "band gap", "method": {"name": "HSE06, without phonons or spin–orbit coupling, but for the values that name the coupling", "program": "dft", "known_error": "In our tests on crystals other than halides to which it gave 4 to 6 eV, HSE06 missed 14 measured band gaps by 0.4 eV on average, nearly always too narrow, and 28 edges of absorption by as much, either way."}, "structure": {"cell": {"a": 12.116}, "sites": [["Ca", "24c", 0.125, 0, 0.25], ["Al", "16a", 0, 0, 0], ["Ge", "24d", 0.375, 0, 0.25], ["O", "96h", 0.0331, 0.0477, 0.6476]], "relaxed_in": "r²SCAN", "starting_structure": "a calculated one from the Materials Project"}, "values": {"band_gap_eV": 5.68, "gap_type": "direct", "valence_top_at": "Γ", "conduction_bottom_at": "Γ", "least_direct_gap_eV": 5.68, "band_gap_with_spin_orbit_eV": 5.68}, "measured": ["Measured: optical gap 6.0 eV (garnet, approximate, absorption edge near 210 nm, diffuse reflectance)."], "ground_state": {"method": "r²SCAN", "program": "dft", "energy_above_hull_meV_per_atom": 0, "band_gap_eV": 4.51, "magnetic_order": "none"}, "notes_on_the_results": {"notes": ["Spin–orbit coupling doesn't change the gap in r²SCAN on this structure, and so is taken not to change HSE06's."]}, "run_times": {"this_property": ["HSE06 single point with band energies (80 atoms, 2×2×2 k-mesh, bands at 1 k-point): 37 s on 32 vCPUs (AMD EPYC).", "r²SCAN+SOC single point with band energies (80 atoms, 3×3×3 k-mesh, with a search for the band edges over many further k-points): 42 s on 16 vCPUs (AMD EPYC).", "Together these used 31 vCPU-minutes.", "Of these, the runs added for a study of the band edges with spin–orbit coupling (methods run: r²SCAN+SOC) used 11 vCPU-minutes.", "A calculation may also rest on runs that weren't added for it."]}}